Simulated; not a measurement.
{"formula": "CoMoO3(SeO3)·H2O", "space_group": "P-1", "property": "effective masses", "method": {"name": "r²SCAN+U without spin–orbit coupling or phonons, as the bare bands' conductivity masses, averaged over each edge's carriers at 300 K", "program": "The DFT code and BoltzTraP2 26.3.1"}, "notes": ["A carrier's mass is the harmonic mean over directions.", "The distance to the next band is the least at one k-point, among the states within 0.1 eV of the edge.", "The moments are held in their order, which a real crystal may have lost at 300 K. Another order, even of nearly the same energy, can halve or double a heavy mass.", "Values are capped at 50 mₑ. A heavier mass is only rough, and the interpolation's noise can make it far too light.", "These masses can depend strongly on the U, and with the same U two codes differed by a quarter in one of our tests. Real carriers in such a crystal may hop as small polarons, which are left out.", "The remaining notes are on the crystal's structure and ground state.", "In our tests on oxides, the gap in r²SCAN with a U missed measured ones by 0.5 eV on average, and was about as often too wide as too narrow.", "r²SCAN+U can choose the wrong magnetic order, or give one to a crystal that really has none."], "caution": "Some of these results are doubtful; see the notes after them.", "values": {"electron_mass_mₑ": 16, "electron_masses_by_direction_mₑ": {"at 13° from the normal to the bc plane": 8.4, "at 12° from b": 18, "at 6° from the normal to the ab plane": "over 50"}, "electron_density_of_states_mass_mₑ": 12, "effective_density_of_conduction_states_at_300_K_per_cm3": 9.9e+20, "distance_to_the_next_conduction_band_of_its_spin_eV": 0.01, "hole_mass_mₑ": 15, "hole_masses_by_direction_mₑ": {"at 10° from a": 6.9, "at 5° from [111]": 24, "at 25° from [01−1]": "over 50"}, "hole_density_of_states_mass_mₑ": 8.8, "effective_density_of_valence_states_at_300_K_per_cm3": 6.6e+20, "distance_to_the_next_valence_band_of_its_spin_eV": 0.01}, "structure": {"cell": {"a": 4.973, "b": 6.622, "c": 8.876, "alpha": 91.04, "beta": 97.75, "gamma": 110.07}, "sites": [["Co", "1a", 0, 0, 0], ["Co", "1h", 0.5, 0.5, 0.5], ["Mo", "2i", 0.2056, 0.9052, 0.6056], ["H", "2i", 0.3839, 0.3644, 0.1365], ["H", "2i", 0.4624, 0.7411, 0.9809], ["Se", "2i", 0.1405, 0.6885, 0.2415], ["O", "2i", 0.1459, 0.9583, 0.7864], ["O", "2i", 0.1636, 0.1897, 0.5103], ["O", "2i", 0.2153, 0.7839, 0.0735], ["O", "2i", 0.2687, 0.6619, 0.6048], ["O", "2i", 0.3341, 0.5261, 0.2776], ["O", "2i", 0.3677, 0.9145, 0.3712], ["O", "2i", 0.3571, 0.256, 0.0541]], "relaxed_in": "r²SCAN+U (U = 2.3 eV on Co and 2.7 eV on Mo)", "starting_structure": "a measured one from the Crystallography Open Database"}, "ground_state": {"method": "r²SCAN+U", "program": "dft", "energy_above_hull_meV_per_atom": 0, "magnetic_order": "antiferromagnetic"}, "notes_on_the_results": {"notes": ["Electrons: 8.43 mₑ at 13° from the normal to the bc plane, 18.3 at 12° from b and 70 at 6° from the normal to the ab plane, with a harmonic mean of 16.0. Their density-of-states mass, with all bands and valleys, is 11.6 mₑ. At the edge's own wavevector, the next band of its spin lies 0.09 eV higher. Among the states within 0.1 eV of the edge, that vertical distance falls to about 0.01 eV.", "Holes: 6.91 mₑ at 10° from a, 23.7 at 5° from [111] and 63 at 25° from [01−1], with a harmonic mean of 14.8. Their density-of-states mass, with all bands and valleys, is 8.81 mₑ. At the edge's own wavevector, the next band of its spin lies 0.06 eV lower. Among the states within 0.1 eV of the edge, that vertical distance falls to about 0.01 eV.", "The magnetic cell is twice as large as the crystal's primitive cell. That folds the bands, so the next band can be the same one, brought from another wavevector."], "on_the_method": {"known_error": "We have no test on magnets or on bands as narrow as its electrons' and holes', whose masses depend strongly on the functional and the U, and whose real carriers often hop as small polarons."}}, "run_times": {"this_property": ["r²SCAN+U single point with band energies, 9 runs (48 atoms, 84 k-points, spin-polarised): from 40 s (bands at 1 k-point) to 2.9 min (bands at 160 k-points) on 16 vCPUs (AMD EPYC), summing to 19 min.", "BoltzTraP2, band interpolation and Boltzmann transport (48 atoms, 28 bands, 405 irreducible k-points): 14 s on 4 vCPUs (AMD EPYC).", "Together these used 5.2 vCPU-hours."]}}